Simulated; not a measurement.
{"formula": "Co5CrO12", "space_group": "P-1", "property": "altermagnetism and spin splitting", "method": {"name": "r²SCAN+U+rVV10 (U = 2.3 eV on Co and 1 eV on Cr)", "program": "dft", "known_error": "Its classing of a given order agreed with a second analysis for all 137 antiferromagnets in our tests, so it is as sure as the calculated order and structure."}, "notes": ["These values belong to the calculated collinear order, which may well not be the real one, and another order would have others.", "The remaining notes are on the crystal's structure and ground state.", "In our tests on oxides, the gap in r²SCAN with a U missed measured ones by 0.5 eV on average, and was about as often too wide as too narrow.", "r²SCAN+U+rVV10 can choose the wrong magnetic order, or give one to a crystal that really has none.", "With a U, an order of the d orbitals can distort a crystal far more than it really does."], "caution": "The crystal's structure or ground state is in some doubt; see the notes after the results.", "values": {"is_altermagnet": false, "largest_spin_moment_within_a_sphere_μB": 1.64}, "structure": {"cell": {"a": 4.851, "b": 4.851, "c": 8.863, "alpha": 84.59, "beta": 79.83, "gamma": 61.06}, "sites": [["Co", "1a", 0, 0, 0], ["Co", "2i", 0.1665, 0.6665, 0.5], ["Co", "2i", 0.3333, 0.3334, 0.0001], ["Cr", "1f", 0.5, 0, 0.5], ["O", "2i", 0.0341, 0.668, 0.894], ["O", "2i", 0.1241, 0.3394, 0.6095], ["O", "2i", 0.1961, 0.0064, 0.3917], ["O", "2i", 0.2995, 0.6654, 0.106], ["O", "2i", 0.3674, 0.0015, 0.8936], ["O", "2i", 0.4703, 0.66, 0.6083]], "relaxed_in": "r²SCAN+U+rVV10 (U = 2.3 eV on Co and 1 eV on Cr)", "starting_structure": "a calculated one from the Alexandria database"}, "ground_state": {"method": "r²SCAN+U+rVV10", "program": "dft", "energy_above_hull_meV_per_atom": 224, "magnetic_order": "antiferromagnetic", "kind_of_order_is_decided_in_this_method": false}, "notes_on_the_results": {"notes": ["In the calculated order, spins are opposed in all of the Co2–Cr pairs at 2.79 Å and in all of the Co1–Co3 pairs at 2.83 Å. An element's sites are numbered as they come in the structure. The real crystal's pattern can be another.", "It isn't an altermagnet, since a translation takes one spin's atoms to the other's, which makes the two spins' bands the same at every k-point. None of the orders that were searched is one.", "The remaining notes are on the crystal's structure and ground state.", "The crystal's relaxation began in space group C2/m with 18 atoms in the primitive cell, and didn't keep that symmetry.", "The magnetic order is undecided, since the lowest states are too close to rank with confidence.", "In rougher runs, whose k-points may differ, another magnetic order lies only 0.3 meV per Co or Cr atom below the one that is given, and has a gap in r²SCAN+U+rVV10 that is about 0.3 eV narrower."]}}